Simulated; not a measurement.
{"formula": "YPSe4", "space_group": "P-1", "property": "one free layer's structure and bands, and the energy to peel it off the crystal", "method": {"name": "r²SCAN+rVV10, with HSE06 for the gap that is marked so", "program": "dft", "known_error": "In our tests its exfoliation energies lay within the wide scatter of measurements for three crystals and 35% under the one measurement for a fourth, the gaps of 11 monolayers were on average a fifth narrower than tunnelling spectra give on a substrate (which itself narrows them), and the ionisation energies of three dichalcogenides were within 0.15 eV of the usual values on a substrate, so that with the narrow gaps their affinities came out 0.4 to 0.6 eV too large, while wide-gap BN's ionisation energy was 1.5 eV too small. Those tests were all without HSE06."}, "notes": ["Here k is in the reciprocal vectors of the layer's cell.", "The layer's values leave out spin–orbit coupling.", "The shortest contact between the crystal's layers is Se–Se.", "The layer was relaxed with about 14 Å of vacuum between its images, keeping its symmetry, and wasn't tested for distortions or unstable vibrations. Its cell is converged to about 0.3% by its stress, with any steps made between relaxations in fixed cells.", "The space group and the ground state are the bulk crystal's, as are the sizes of the errors in the later notes, though their warnings about the method hold for the layer too.", "The remaining notes are on the crystal's structure and ground state.", "The gap in r²SCAN+rVV10 is typically 20 to 30% too narrow, by our tests."], "caution": "Some of these results are doubtful; see the notes after them.", "structure": {"free_layer": {"layer_group_in_its_standard_setting": "p-1", "cell": {"a": 6.626, "b": 6.847, "gamma": 96.15}, "columns": ["element", "x", "y", "height_Å"], "atoms": [["Y", 0.2073, 0.7872, -0.434], ["Y", 0.7927, 0.2129, 0.434], ["P", 0.7028, 0.748, -1.486], ["P", 0.2972, 0.252, 1.486], ["Se", 0.4382, 0.7247, -2.759], ["Se", 0.9253, 0.0056, -1.934], ["Se", 0.8953, 0.5043, -1.738], ["Se", 0.3848, 0.2243, -0.651], ["Se", 0.6152, 0.7757, 0.651], ["Se", 0.1047, 0.4957, 1.738], ["Se", 0.0747, 0.9944, 1.934], ["Se", 0.5618, 0.2753, 2.759]], "relaxed_in": "r²SCAN+rVV10"}, "bulk_crystal": {"cell": {"a": 6.676, "b": 6.862, "c": 7.138, "alpha": 85.67, "beta": 87.79, "gamma": 83.23}, "sites": [["Y", "2i", 0.2076, 0.2061, 0.0648], ["P", "2i", 0.3048, 0.7625, 0.7968], ["Se", "2i", 0.0861, 0.0282, 0.7352], ["Se", "2i", 0.1123, 0.5257, 0.7595], ["Se", "2i", 0.3857, 0.7688, 0.0966], ["Se", "2i", 0.4287, 0.258, 0.386]], "relaxed_in": "r²SCAN+rVV10", "starting_structure": "a calculated one from the Open Quantum Materials Database"}}, "values": {"exfoliation_energy_meV_per_Å2": 15.2, "exfoliation_energy_meV_per_atom": 58, "layer_band_gap_eV": 1.81, "layer_gap_is_direct": false, "layer_least_direct_gap_eV": 1.93, "layer_valence_top_at": "k = (0.5, 0)", "layer_conduction_bottom_at": "Γ", "layer_band_gap_hse06_eV": 2.39, "layer_ionisation_energy_eV": 6.29, "layer_electron_affinity_eV": 4.48, "layer_magnetic_order": "none", "layer_thickness_between_outermost_nuclei_Å": 5.52, "layer_strain_when_freed_percent": {"least": -1.0, "greatest": 0.2}, "layer_spacing_in_the_crystal_Å": 7.11, "shortest_contact_between_layers_Å": 3.65}, "ground_state": {"method": "r²SCAN+rVV10", "program": "dft", "energy_above_hull_meV_per_atom": 0, "magnetic_order": "none"}, "notes_on_the_results": {"notes": ["Where the edges lie is less sure than the gap, since other valleys may come close.", "In HSE06, by the DFT code, at the same positions and without spin–orbit coupling, the layer's gap is 2.39 eV, direct or nearly so. The crystal's gap in HSE06 is 1.99 eV."]}, "run_times": {"this_property": ["r²SCAN+rVV10 single point, 10 runs (12 atoms, 4×4×4 k-mesh): 7 to 13 s each on 16 vCPUs (AMD EPYC), summing to 97 s.", "r²SCAN+rVV10 single point, 2 runs (12 atoms, 16 k-points, cell with vacuum): 20 to 24 s each on 4 vCPUs (AMD EPYC).", "r²SCAN+rVV10 relaxation in a fixed cell, 5 runs (12 atoms, 16 k-points, cell with vacuum): from 12 s (5 steps) to 16 s (7 steps) on 16 vCPUs (AMD EPYC), summing to 68 s.", "r²SCAN+rVV10 single point with band energies, 2 runs (12 atoms, 16 k-points, cell with vacuum): 17 s (bands at 32 k-points) and 24 s (bands at 54 k-points) on 16 vCPUs (AMD EPYC).", "HSE06 single point with band energies, 2 runs (12 atoms): 21 s (9 k-points, bands at 3 k-points, cell with vacuum) and 30 s (48 k-points, bands at 6 k-points) on 32 vCPUs (AMD EPYC).", "Together these used 85 vCPU-minutes."]}}